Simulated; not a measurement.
{"formula": "ScMgAu2Ga2", "space_group": "P-3m1", "property": "orbital make-up of the electronic states", "method": {"name": "r²SCAN, with Löwdin's projections of the states", "program": "our DFT code", "known_error": "In our tests on 61 crystals, our DFT code and VASP agreed within 0.05 eV on a centre and 1 point on a share nine times in ten, but another choice of orbitals often changes a share by 10 to 60% of itself, and typically moves a centre by 0.1 eV, or by 0.3 for an early metal's d and 0.7 for a metal's p."}, "notes": ["Our DFT code projects the states on free atoms' orbitals, made orthogonal by Löwdin's method, and our own script averages over energy, so counts and shares are approximate.", "A shell's centre is the mean energy of the middle 80% of its filled states, over all its element's atoms, and its marks are the means around their 10% and 90% points. Its count includes its share of the bonds, so a formally empty shell has one too.", "Energies are from the Fermi level, and states are counted down to −12 eV, or −17 for Sc 3d, Ga 4s and Ga 4p. A shell may have gaps between its marks, so its centre is a mean and needn't be a level. Weight in a distant band can pull a mark far out, and the centre too.", "Densities of states are of both spins, and are converged to about 5%, except beside narrow peaks and in dips. Those at the Fermi level are averaged over about 0.1 eV, so beside a steep edge they take in its tail.", "The rest of the states lies in shells that aren't named, such as most elements' outer s, or in no orbital, as between the atoms. Most metals' empty p shells aren't projected on, so their neighbours' counts and shares take in part of that weight.", "The d shell of Sc is wide enough to take in part of the neighbours' states, so its weight in the filled states and at the Fermi level can be too high.", "These states are calculated without spin–orbit coupling, which would split Au 5d."], "structure": {"cell": {"a": 4.435, "c": 6.315}, "sites": [["Sc", "1a", 0, 0, 0], ["Mg", "1b", 0, 0, 0.5], ["Au", "2d", "1/3", "2/3", 0.2433], ["Ga", "2d", "1/3", "2/3", 0.7594]], "relaxed_in": "r²SCAN", "starting_structure": "a calculated one from the Alexandria database"}, "values": {"filled_shells": {"Sc 3d": {"electrons_per_atom": 2.0, "centre_eV": -2.29, "lower_mark_eV": -6.6, "upper_mark_eV": -0.2}, "Au 5d": {"electrons_per_atom": 9.6, "centre_eV": -5.39, "lower_mark_eV": -6.4, "upper_mark_eV": -4.1}, "Ga 4s": {"electrons_per_atom": 1.4, "centre_eV": -6.85, "lower_mark_eV": -9.2, "upper_mark_eV": -2.2}, "Ga 4p": {"electrons_per_atom": 2.8, "centre_eV": -3.22, "lower_mark_eV": -6.7, "upper_mark_eV": -0.6}}, "states_at_the_fermi_level_per_eV_per_atom": 0.36, "mean_states_per_eV_per_atom_in_ranges_from_the_fermi_level": {"−1.5 to 0 eV": 0.4, "−0.3 to 0 eV": 0.37, "0 to 0.3 eV": 0.35, "0 to 1.5 eV": 0.34}, "shares_at_the_fermi_level_percent": {"Sc 3d": 39, "Ga 4p": 37, "Au 5d": 9, "Ga 4s": 2, "the rest": 13}, "states_at_the_fermi_level_per_eV_per_atom_of_its_element": {"Sc 3d": 0.85, "Au 5d": 0.1, "Ga 4s": 0.022, "Ga 4p": 0.4}}, "ground_state": {"method": "r²SCAN", "program": "our DFT code", "energy_above_hull_meV_per_atom": 2, "magnetic_order": "none"}, "notes_on_the_results": {"notes": ["Within 1.5 eV of the Fermi level the density of states, per eV and atom and averaged over about 0.1 eV, is highest (0.48) at the upper end of that range. Within 1.5 eV of the Fermi level it is lowest (0.28) at +0.70 eV."]}, "run_times": {"this_property": ["Our DFT code, r²SCAN single point with density of states (6 atoms, 486 k-points, 3,179-point k-mesh for the density of states): 15 s on 16 vCPUs (AMD EPYC)."]}}